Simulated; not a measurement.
{"material": "amorphous In₅₅Zn₃₉Ga₆ oxide", "family": "amorphous oxide semiconductors", "design": {"base": "In", "second": "Ga", "second_percent": 6, "third": "Zn", "third_percent": 39, "fourth": null, "fourth_percent": 0}, "nominal_atomic_percent": {"Ga": 2.6, "In": 23.86, "O": 56.62, "Zn": 16.92}, "method": "One cell of this glass, which learned potentials quenched from the melt and DFT then relaxed. One cell's values scatter about the glass's. Springs kept the hot anions from pairing. So fast a quench leaves more disorder than a real glass has, and the composition may really crystallise or unmix. VASP then calculated the cells in r²SCAN+rVV10 at one k-point, without spin. A cell counts as relaxed if no force is over 0.15 eV/Å. A learned potential proposes how the ions follow a strain or a field, and directions in which it slides are pinned. That can leave one cell's modulus a fifth too high. The moduli are Voigt's averages, an upper bound. Neighbours are counted within 1.32 times the cation's usual distance to its three nearest anions, and their means are over the cations. The mean bond length averages each kind of bond's median. The formation energy is from the elements' crystals and molecules, whose runs had their own cutoff and k-meshes, with no correction. The electrons' responses are plain r²SCAN's. The spectrum is of independent electrons on a finer mesh, with the empty bands raised by HSE06's shift. Tauc's line is fitted where α is 30,000 to 200,000 per cm, and no gap is given where it ends well below the cells' lowest transitions. The index is at 633 nm, from ε∞ in a finite field, with that spectrum's dispersion.", "check_against_measurements": {"summary": "Against measurements on dense films and bulk glasses of oxides and oxynitrides, this method's mean error, and its root-mean-square error in a change, were: density 1% low and 5% (45 cases); Young's modulus 18% low and 21% (29 cases); index 1% high and 3% (34 cases); dielectric constant κ 3% low and 37% (76 cases); Tauc gap 13% low and 23% (31 cases, and 1 with no value). Over amorphous materials of all sorts, they were 1% high and 2% for 50 bond lengths, and 1% high and 13% for 53 coordination numbers. No formation energy or thermal conductivity was compared.", "properties": {"density": {"bar": "met", "least_change_taken_as_resolved": "12%"}, "Young's modulus": {"bar": "missed, with an error in a change of 21% (23% among films), against a bar of 11% and 64% for predicting no change", "least_change_taken_as_resolved": "26%"}, "refractive index": {"bar": "missed, with an error in a change of 4.1% among films, against a bar of 3.5% and 19% for predicting no change", "least_change_taken_as_resolved": "7%"}, "dielectric constant κ": {"bar": "missed, with an error in a change of 37% (45% among films), against a bar of 15% and 90% for predicting no change", "least_change_taken_as_resolved": "57%"}, "mean bond length": {"bar": "missed, with an error in a change of 2.7% among films, against a bar of 2% and 22% for predicting no change", "least_change_taken_as_resolved": "4%"}, "mean coordination number": {"bar": "missed, with an error in a change of 13% (15% among films), against a bar of 10% and 69% for predicting no change", "least_change_taken_as_resolved": "17%"}}}, "atoms_in_the_cell": {"Ga": 2, "In": 24, "O": 56, "Zn": 17}, "density_g_per_cm3": 6.342, "youngs_modulus_gpa": 111.54, "mean_coordination": 5.023, "mean_bond_length_angstrom": 2.101, "formation_energy_ev_per_atom": -1.707, "bulk_modulus_gpa": 109.739, "shear_modulus_gpa": 41.913, "failures": [], "structure_from_the_learned_potential": {"cubic_cell_side_angstrom": 10.903, "positions_angstrom": {"Ga": [[3.368, 3.808, 10.764], [4.607, 5.059, 2.549]], "In": [[6.728, 7.709, 9.846], [10.79, 6.967, 3.135], [3.401, 10.354, 6.356], [9.622, 9.538, 0.54], [7.972, 7.641, 6.516], [3.711, 3.942, 5.676], [6.945, 6.363, 3.905], [1.367, 10.188, 3.648], [9.649, 1.085, 2.698], [6.664, 1.815, 5.071], [7.169, 1.02, 10.447], [9.821, 2.873, 10.661], [9.04, 2.378, 7.455], [3.826, 6.808, 10.254], [3.066, 6.971, 4.474], [0.238, 7.89, 6.191], [1.595, 1.171, 0.74], [9.489, 5.525, 8.412], [1.073, 0.313, 8.581], [4.343, 10.265, 9.812], [4.845, 7.274, 7.166], [6.414, 4.477, 10.126], [1.381, 3.794, 2.708], [0.641, 6.184, 10.813]], "O": [[10.571, 3.934, 7.682], [2.371, 0.557, 4.974], [10.858, 8.702, 4.246], [6.482, 6.138, 6.044], [0.269, 6.999, 8.77], [8.91, 1.533, 9.401], [7.401, 8.266, 4.556], [2.7, 2.886, 1.284], [2.75, 0.049, 2.125], [5.347, 3.001, 6.533], [1.102, 6.332, 4.942], [4.935, 8.437, 0.219], [2.043, 7.718, 10.828], [1.492, 9.353, 7.165], [0.945, 5.617, 1.925], [7.465, 2.989, 0.429], [5.397, 0.404, 0.538], [3.225, 4.499, 3.683], [8.961, 5.706, 3.184], [6.286, 4.592, 3.067], [10.794, 1.14, 7.057], [4.723, 3.205, 9.682], [4.115, 8.543, 5.524], [4.814, 6.808, 3.207], [5.481, 9.763, 2.829], [5.47, 1.988, 3.352], [2.323, 10.517, 10.354], [9.836, 4.941, 10.568], [10.719, 9.835, 9.677], [8.364, 0.203, 1.361], [8.003, 0.756, 6.412], [10.025, 7.528, 1.125], [5.452, 0.045, 5.766], [10.635, 0.559, 4.378], [0.274, 10.434, 1.657], [7.083, 6.127, 0.337], [6.419, 8.64, 7.684], [3.584, 5.911, 6.247], [9.478, 9.104, 6.833], [2.204, 4.902, 9.803], [9.683, 6.28, 6.339], [1.981, 3.331, 6.58], [4.322, 5.174, 0.74], [8.396, 7.234, 8.692], [7.641, 9.381, 10.634], [8.23, 2.353, 3.455], [7.752, 4.158, 8.502], [5.914, 0.523, 8.801], [0.175, 3.492, 4.402], [3.25, 0.639, 8.072], [8.106, 3.441, 5.825], [5.393, 6.166, 9.014], [2.442, 8.337, 2.879], [10.837, 2.433, 1.57], [3.712, 8.407, 8.66], [0.906, 2.14, 9.795]], "Zn": [[9.758, 8.58, 8.709], [8.75, 5.951, 1.164], [1.724, 8.39, 8.893], [4.533, 0.637, 2.437], [6.682, 10.511, 7.272], [1.444, 3.59, 8.473], [0.42, 4.74, 5.949], [6.648, 9.894, 1.36], [0.983, 1.841, 5.535], [9.706, 10.754, 5.909], [6.791, 2.866, 2.237], [6.771, 4.437, 6.845], [4.315, 8.399, 2.129], [9.107, 3.94, 4.202], [4.706, 1.983, 8.147], [1.977, 9.287, 1.051], [5.806, 9.361, 4.671]]}}, "structure_relaxed_by_dft": {"cubic_cell_side_angstrom": 10.868, "positions_angstrom": {"Ga": [[3.36, 3.778, 10.729], [4.606, 5.033, 2.535]], "In": [[6.696, 7.69, 9.814], [10.766, 6.949, 3.126], [3.395, 10.322, 6.338], [9.581, 9.513, 0.537], [7.944, 7.618, 6.491], [3.709, 3.908, 5.637], [6.928, 6.357, 3.879], [1.368, 10.147, 3.652], [9.611, 1.072, 2.703], [6.644, 1.81, 5.056], [7.135, 1.027, 10.41], [9.787, 2.867, 10.635], [9.014, 2.367, 7.435], [3.795, 6.771, 10.208], [3.059, 6.934, 4.454], [0.244, 7.849, 6.192], [1.583, 1.165, 0.745], [9.453, 5.503, 8.375], [1.075, 0.325, 8.555], [4.329, 10.232, 9.785], [4.818, 7.238, 7.141], [6.389, 4.468, 10.103], [1.371, 3.78, 2.701], [0.626, 6.173, 10.769]], "O": [[10.542, 3.916, 7.669], [2.382, 0.572, 4.953], [10.817, 8.677, 4.249], [6.452, 6.128, 6.011], [0.277, 6.979, 8.697], [8.89, 1.516, 9.377], [7.398, 8.257, 4.529], [2.7, 2.866, 1.296], [2.73, 0.042, 2.13], [5.34, 2.987, 6.503], [1.101, 6.306, 4.93], [4.906, 8.406, 0.206], [2.029, 7.69, 10.791], [1.485, 9.346, 7.125], [0.948, 5.599, 1.909], [7.45, 2.989, 0.427], [5.369, 0.412, 0.541], [3.208, 4.498, 3.666], [8.942, 5.696, 3.17], [6.283, 4.57, 3.077], [10.761, 1.14, 7.043], [4.722, 3.172, 9.654], [4.099, 8.509, 5.503], [4.813, 6.79, 3.188], [5.459, 9.735, 2.824], [5.423, 2.004, 3.357], [2.315, 10.485, 10.319], [9.801, 4.931, 10.53], [10.704, 9.801, 9.651], [8.324, 0.217, 1.352], [7.983, 0.75, 6.392], [10.003, 7.511, 1.113], [5.432, 0.055, 5.75], [10.612, 0.556, 4.372], [0.257, 10.407, 1.66], [7.05, 6.12, 0.346], [6.389, 8.603, 7.663], [3.571, 5.87, 6.226], [9.446, 9.065, 6.819], [2.213, 4.905, 9.768], [9.638, 6.245, 6.299], [1.986, 3.318, 6.561], [4.333, 5.146, 0.721], [8.364, 7.204, 8.671], [7.612, 9.361, 10.588], [8.186, 2.327, 3.458], [7.726, 4.133, 8.482], [5.895, 0.513, 8.771], [0.172, 3.474, 4.387], [3.231, 0.647, 8.049], [8.088, 3.431, 5.813], [5.375, 6.134, 8.978], [2.42, 8.291, 2.868], [10.797, 2.43, 1.577], [3.697, 8.385, 8.62], [0.911, 2.148, 9.775]], "Zn": [[9.719, 8.559, 8.692], [8.721, 5.927, 1.158], [1.715, 8.384, 8.864], [4.509, 0.647, 2.432], [6.672, 10.467, 7.25], [1.456, 3.581, 8.442], [0.421, 4.718, 5.936], [6.63, 9.867, 1.366], [0.98, 1.84, 5.519], [9.685, 10.709, 5.899], [6.764, 2.85, 2.225], [6.748, 4.431, 6.822], [4.294, 8.375, 2.11], [9.072, 3.934, 4.188], [4.689, 1.976, 8.103], [1.957, 9.252, 1.045], [5.791, 9.335, 4.659]]}}, "run_times": ["melt and quench on the learned potential PET-MAD-S 1.6 (with VASP's single points, to correct its pressure), 6 runs (97 to 99 atoms): 2,582 to 8,709 s each on 16 vCPUs (AMD EPYC, Intel Xeon).", "r²SCAN+rVV10 relaxation in VASP, 6 runs (97 to 99 atoms): 972 to 4,555 s each on 16 vCPUs (AMD EPYC, Intel Xeon).", "r²SCAN response to a field in VASP, 4 runs (97 to 99 atoms): 1,922 to 3,604 s each on 16 vCPUs (AMD EPYC, Intel Xeon).", "r²SCAN+rVV10 force constants in VASP, 4 runs (97 to 99 atoms): 1,468 to 3,662 s each on 16 vCPUs (AMD EPYC, Intel Xeon).", "r²SCAN+rVV10 elastic constants in VASP, 6 runs (97 to 99 atoms): 1,630 to 4,051 s each on 16 vCPUs (AMD EPYC, Intel Xeon).", "HSE06 levels in VASP, 4 runs (97 to 99 atoms): 249 to 750 s each on 16 vCPUs (AMD EPYC).", "r²SCAN optical spectrum in VASP, 4 runs (97 to 99 atoms): 1,570 to 2,448 s each on 16 vCPUs (AMD EPYC, Intel Xeon)."]}